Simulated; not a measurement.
{"title": "C₃H₈(g) → CH(CH₃)₂* + H*, at two bonded surface atoms (bare Al and bare N) on AlN(10-10)", "sort": "dissociative adsorption", "process": "epitaxy on AlN from the vapour, or its doping, pretreatment or contamination", "equation": "C₃H₈(g) → CH(CH₃)₂* + H*", "surface": "AlN(10-10): the unreconstructed m-plane. It is clean. The site is two bonded surface atoms (Al and N), which are bare. In the equation, * marks a group on the surface.", "molecules": ["propane"], "series": [{"series": "dissociative adsorption, as the reaction changes (crystal: AlN; face: (10-10); cover of the other sites: none; at two bonded surface atoms (bare Al and bare N))", "what_changes": "the reaction", "here": "C₃H₈(g) → CH(CH₃)₂* + H*"}, {"series": "dissociative adsorption, as the crystal changes (reaction: C₃H₈(g) → CH(CH₃)₂* + H*; face: (10-10); cover of the other sites: none; site: two bonded surface atoms)", "what_changes": "the crystal", "here": "AlN, at two bonded surface atoms (bare Al and bare N)"}, {"series": "dissociative adsorption, as the face changes (reaction: C₃H₈(g) → CH(CH₃)₂* + H*; crystal: AlN; cover of the other sites: none)", "what_changes": "the face", "here": "(10-10), at two bonded surface atoms (bare Al and bare N)"}, {"series": "dissociative adsorption, as the site changes (reaction: C₃H₈(g) → CH(CH₃)₂* + H*; crystal: AlN; face: (10-10); cover of the other sites: none)", "what_changes": "the site", "here": "at two bonded surface atoms (bare Al and bare N)"}], "method": {"slab": "The slab has 6 atomic layers, and was built at the bulk's r²SCAN+rVV10 lattice constants. Its lowest two layers are held, as is the underside's ending of H. The top's reconstruction and cover were chosen, and weren't tested against others. For this record DFT relaxed all but the 48 held atoms of the slab's 112 (Al₄₈N₄₈H₁₆), in a periodic cell of 12.42 by 9.95 Å at 90° (1.23 nm²) that is 25 Å high.", "dft": "Plane-wave PAW DFT in our DFT code, with a cutoff of 510 eV (around which the plane waves fade out), a 2×2 mesh of k-points shifted from Γ by 0.5 and 0.5 of a step, Gaussian smearing of 0.02 eV and a dipole correction. Each gas is one molecule in a box, at the same cutoff. Structures were converged on r²SCAN+rVV10's own forces, to 0.03 eV/Å unless a doubt says otherwise, by our optimiser, in which a learned potential only chooses the next point. Each energy is then a single point with a search for lower electronic states, magnetic ones included. The values in HSE06-D3(BJ), rev-vdW-DF2, RPBE and ωB97M-V are such single points on r²SCAN+rVV10's structures, and not those methods' own minima or saddles. RPBE has no dispersion term, so can put a state that dispersion binds, as it does a large adsorbed molecule, far too high.", "search": "Paths were searched with the potential PET-MAD (PET-MAD-S 1.6, learned from r²SCAN without spin), with D3(BJ) added. From 2 choices of reacting atoms it relaxed 109 poses with the bonds half made, tried to climb from 15 of them to saddles, and drove the bonds from 10 other starts, and found 23 paths, repeats included. The choices were of these sorts: CH(CH₃)₂ goes to the Al atom and H to the N atom; CH(CH₃)₂ goes to the N atom and H to the Al atom. 2 of the lowest paths were then tried in DFT. The record gives one that runs downhill from the gas if there is one, and otherwise the lowest, preferring those without side reactions. Each saddle has a negative curvature in DFT, and was followed down on both sides. A lower path, or another reaction altogether, may exist. Any barrier between the gas and the path's start wasn't searched for in DFT.", "zero_point_terms": "They are harmonic, from the vibrations of 17 atoms at and around the reacting bonds, with all the others held. Each is for r²SCAN+rVV10's own states, and needn't suit a method whose value is between others.", "warnings": "The optimiser's points go through the program's interface for dynamics, which can warn of a trajectory's energy whenever the search jumps to an unrelated structure. A real change of electronic state at a given structure shows against its single point, and is then listed as a doubt."}, "known_errors": ["This sort of step missed our check against measurements. Against 3 measured activation energies of hydrides' and HCl's sticking on Si(001) and Ge(001), with zero-point terms added and the lowest of our mechanisms for each, r²SCAN+rVV10 was off by 0.33 eV on average (98% of their mean size), and too low in each. On the same structures the error was 0.26 eV (77%) in HSE06-D3(BJ), 0.21 eV (62%) in rev-vdW-DF2, 0.19 eV (57%) in RPBE. An apparent activation energy of sticking is only a rough measure of the saddle's energy from the gas.", "In 94 random steps of this kind, a second search with two to four times the tries found a path more than 0.1 eV lower, or one with no barrier, in 6, where barriers averaged 1.0 eV. Six slower ones hadn't ended, and neither search can find a mechanism that wasn't among its routes.", "On our structures, mostly of non-metals, VASP's single points repeated 133 of r²SCAN+rVV10's barriers to 0.008 eV on average (1% of their mean size), and 159 reaction energies to 0.012 eV (1%). A finer k-mesh moved such values by under 0.01 eV on average (under 1%), and by 0.17 eV at most.", "Energies are electronic ones, extrapolated to no smearing, with no zero-point, thermal or entropy terms and no spin–orbit coupling. They hold for this slab and coverage, and the slab's size wasn't varied for this case."], "reacting_bonds": {"site_and_mechanism": "CH(CH₃)₂ goes to the Al atom and H to the N atom", "bonds_to_form": ["C113–Al2", "H122–N6"], "bonds_to_break": ["C113–H122"]}, "outcome": "One saddle was found on the path.", "values": [{"quantity": "barrier", "definition": "The energy of the saddle less that of the path's start.", "eV": {"r²SCAN+rVV10": 0.84, "HSE06-D3(BJ)": 0.85, "rev-vdW-DF2": 0.84, "RPBE": 0.92, "ωB97M-V": 1.02}, "agreement": "The slab's 4 methods with dispersion span 0.18 eV, or 21% of r²SCAN+rVV10's value.", "zero_point_term_to_add_eV": {"r²SCAN+rVV10": -0.13}}, {"quantity": "saddle's energy from the gas", "definition": "The energy of the saddle less that of the reactants apart. It's negative where the saddle lies below the gas's level.", "eV": {"r²SCAN+rVV10": 0.24, "HSE06-D3(BJ)": 0.15, "rev-vdW-DF2": 0.34, "RPBE": 1.04, "ωB97M-V": 0.38}, "agreement": "The slab's 4 methods with dispersion agree on the sign, and span 0.23 eV, or 96% of r²SCAN+rVV10's value. RPBE, without dispersion, has the same sign as r²SCAN+rVV10.", "zero_point_term_to_add_eV": {"r²SCAN+rVV10": -0.1}}, {"quantity": "reverse barrier", "definition": "The energy of the saddle less that of the path's end.", "eV": {"r²SCAN+rVV10": 1.83, "HSE06-D3(BJ)": 1.91, "rev-vdW-DF2": 1.78, "RPBE": 1.75, "ωB97M-V": 2.05}, "agreement": "The slab's 4 methods with dispersion span 0.27 eV, or 15% of r²SCAN+rVV10's value.", "zero_point_term_to_add_eV": {"r²SCAN+rVV10": -0.11}}, {"quantity": "largest rise", "definition": "Each method's own largest rise from one state to a later one, between the reactants and the products, among the states that it calculated. In r²SCAN+rVV10 it's from the path's start to the saddle.", "eV": {"r²SCAN+rVV10": 0.84, "HSE06-D3(BJ)": 0.85, "rev-vdW-DF2": 0.84, "RPBE": 1.04, "ωB97M-V": 1.02}, "agreement": "The slab's 4 methods with dispersion span 0.18 eV, or 21% of r²SCAN+rVV10's value.", "zero_point_term_to_add_eV": {"r²SCAN+rVV10": -0.13}}, {"quantity": "adsorption energy", "definition": "The energy of the path's start less that of the reactants apart. It's negative where the gas binds, before it reacts. Only places near the reacting sites were searched.", "eV": {"r²SCAN+rVV10": -0.6, "HSE06-D3(BJ)": -0.7, "rev-vdW-DF2": -0.5, "RPBE": 0.11, "ωB97M-V": -0.64}, "agreement": "The slab's 4 methods with dispersion agree on the sign, and span 0.20 eV, or 33% of r²SCAN+rVV10's value. RPBE, without dispersion, has the opposite sign to r²SCAN+rVV10.", "zero_point_term_to_add_eV": {"r²SCAN+rVV10": 0.04}}, {"quantity": "reaction energy", "definition": "The energy of the path's end less that of the reactants apart. It's negative where the step releases energy. The product is the minimum in which this path ends, and may not be the lowest.", "eV": {"r²SCAN+rVV10": -1.59, "HSE06-D3(BJ)": -1.76, "rev-vdW-DF2": -1.44, "RPBE": -0.71, "ωB97M-V": -1.67}, "agreement": "The slab's 4 methods with dispersion agree on the sign, and span 0.32 eV, or 20% of r²SCAN+rVV10's value. RPBE, without dispersion, has the same sign as r²SCAN+rVV10.", "zero_point_term_to_add_eV": {"r²SCAN+rVV10": 0.01}}], "rate_constants": {"about": "log₁₀ of rates in s⁻¹ over one saddle at one site, by harmonic transition-state theory. Each takes its method's energies, and r²SCAN+rVV10's quantum vibrations of the atoms that the zero-point terms cover, with those under 50 cm⁻¹ raised to that. The spread is that of the methods with dispersion. It isn't the whole error, since tunnelling, other paths, anharmonic motion and the other atoms' entropy are left out. None is given where a barrier is too low for the theory, or from a molecule that the method binds by under 3kT. They haven't been checked against measurements, and aren't rates of growth or etching.", "tables": [{"of": "From the gas over the saddle. It's for a free site and an ideal gas at 1 Torr, and holds while adsorbed molecules mostly desorb again. None is given where they would mostly fill the site.", "rates": [{"celsius": 1100, "log10_per_second": {"r²SCAN+rVV10": 1.2, "HSE06-D3(BJ)": 1.5, "rev-vdW-DF2": 0.8, "RPBE": -1.8, "ωB97M-V": 0.7}, "spread_in_decades": 0.8}, {"celsius": 1350, "log10_per_second": {"r²SCAN+rVV10": 1.4, "HSE06-D3(BJ)": 1.7, "rev-vdW-DF2": 1.1, "RPBE": -1.1, "ωB97M-V": 1.0}, "spread_in_decades": 0.7}, {"celsius": 1600, "log10_per_second": {"r²SCAN+rVV10": 1.6, "HSE06-D3(BJ)": 1.8, "rev-vdW-DF2": 1.3, "RPBE": -0.5, "ωB97M-V": 1.2}, "spread_in_decades": 0.6}]}, {"of": "From the path's start over the saddle. The molecule can desorb instead, so this doesn't rank gases by how readily they react.", "rates": [{"celsius": 1100, "log10_per_second": {"r²SCAN+rVV10": 9.9, "HSE06-D3(BJ)": 9.9, "rev-vdW-DF2": 9.9, "RPBE": null, "ωB97M-V": 9.3}, "spread_in_decades": 0.6}, {"celsius": 1350, "log10_per_second": {"r²SCAN+rVV10": 10.4, "HSE06-D3(BJ)": 10.4, "rev-vdW-DF2": 10.4, "RPBE": null, "ωB97M-V": 9.8}, "spread_in_decades": 0.6}, {"celsius": 1600, "log10_per_second": {"r²SCAN+rVV10": 10.7, "HSE06-D3(BJ)": 10.7, "rev-vdW-DF2": null, "RPBE": null, "ωB97M-V": 10.2}}]}, {"of": "Backwards from the path's end over the saddle.", "rates": [{"celsius": 1100, "log10_per_second": {"r²SCAN+rVV10": 7.1, "HSE06-D3(BJ)": 6.9, "rev-vdW-DF2": 7.3, "RPBE": 7.4, "ωB97M-V": 6.3}, "spread_in_decades": 1.0}, {"celsius": 1350, "log10_per_second": {"r²SCAN+rVV10": 8.1, "HSE06-D3(BJ)": 7.9, "rev-vdW-DF2": 8.3, "RPBE": 8.4, "ωB97M-V": 7.5}, "spread_in_decades": 0.8}, {"celsius": 1600, "log10_per_second": {"r²SCAN+rVV10": 8.9, "HSE06-D3(BJ)": 8.7, "rev-vdW-DF2": 9.0, "RPBE": 9.1, "ωB97M-V": 8.3}, "spread_in_decades": 0.7}]}]}, "states": {"about": "All of these are r²SCAN+rVV10's, unless a key names another method. An atom's number is its place in the cell, and a bonded neighbour is any atom within about 1.3 times the sum of the covalent radii, which at a saddle can be a mere contact. Energies count from the surface before the step, with any arriving gas far away. An imaginary wavenumber is from DFT's curvature along a direction that the optimiser's model gave, so its size is a lower limit. A slab's gap and edges are those of the whole thin slab at its k-points, surface states and underside included, so they aren't the material's own. Those points omit Γ, so they can overstate even the slab's gap, and serve only to compare states. Where a molecule has no bound empty level, its LUMO is a state of its box. The dipole is the whole cell's, and is positive where its positive end is on top.", "in_order": [{"state": "the surface before the step", "is": "a minimum", "bonded_neighbours_Å": {"Al2": "N6 1.76, N22 1.84, N23 1.84", "N6": "Al2 1.76, Al26 1.83, Al27 1.83"}, "bader_charges_e": {"Al2": 2.43, "N6": -2.42}, "gap_eV": {"r²SCAN+rVV10": 3.45, "HSE06-D3(BJ)": 4.18}, "band_edges_from_the_vacuum_eV": {"r²SCAN+rVV10": {"highest_filled": -5.82, "lowest_empty": -2.37}, "HSE06-D3(BJ)": {"highest_filled": -6.3, "lowest_empty": -2.12}}, "dipole_e_Å": 0.98}, {"state": "the arriving gas", "is": "a molecule of C₃H₈", "lengths_Å": {"C113–H122": 1.09}, "bonded_neighbours_Å": {"C113": "H122 1.09, H123 1.09, C118 1.52, C114 1.52", "H122": "C113 1.09"}, "bader_charges_e": {"C113": 0.09, "H122": -0.03}, "homo_lumo_gap_eV": {"r²SCAN+rVV10": 7.92, "HSE06-D3(BJ)": 8.3}}, {"state": "the path's start", "is": "a minimum", "energy_eV": -0.6, "lengths_Å": {"C113–Al2": 2.51, "H122–N6": 2.72, "C113–H122": 1.1}, "bonded_neighbours_Å": {"Al2": "N6 1.77, N22 1.85, N23 1.86, H123 2.01, C113 2.51", "N6": "Al2 1.77, Al27 1.82, Al26 1.82", "C113": "H122 1.10, H123 1.12, C114 1.52, C118 1.52, Al2 2.51", "H122": "C113 1.10"}, "bader_charges_e": {"Al2": 2.48, "N6": -2.43, "C113": -0.04, "H122": -0.02, "sum over the atoms from the gas": -0.06}, "gap_eV": {"r²SCAN+rVV10": 3.33, "HSE06-D3(BJ)": 4.09}, "dipole_e_Å": 1.27, "other_bonds_since_the_reactants": "Al2–H123 formed"}, {"state": "the saddle", "is": "a saddle", "energy_eV": 0.24, "lengths_Å": {"C113–Al2": 2.15, "H122–N6": 1.42, "C113–H122": 1.41}, "angles_deg": {"H122–C113–Al2": 52, "C113–H122–N6": 158}, "imaginary_wavenumber_per_cm": 1426, "bonded_neighbours_Å": {"Al2": "H122 1.70, N6 1.85, N22 1.85, N23 1.85, C113 2.15", "N6": "Al26 1.84, Al27 1.84, Al2 1.85", "C113": "H123 1.11, C118 1.53, C114 1.53, Al2 2.15", "H122": "Al2 1.70"}, "bader_charges_e": {"Al2": 2.49, "N6": -2.28, "C113": -0.48, "H122": 0.28, "sum over the atoms from the gas": -0.23}, "gap_eV": {"r²SCAN+rVV10": 3.25, "HSE06-D3(BJ)": 3.97}, "dipole_e_Å": 1.15}, {"state": "the path's end", "is": "a minimum", "energy_eV": -1.59, "lengths_Å": {"C113–Al2": 1.99, "H122–N6": 1.02, "C113–H122": 2.85}, "bonded_neighbours_Å": {"Al2": "N22 1.90, N23 1.91, N6 1.93, C113 1.99", "N6": "H122 1.02, Al27 1.88, Al26 1.88, Al2 1.93", "C113": "H123 1.10, C114 1.53, C118 1.54, Al2 1.99", "H122": "N6 1.02"}, "bader_charges_e": {"Al2": 2.46, "N6": -2.04, "C113": -0.59, "H122": 0.35, "sum over the atoms from the gas": -0.46}, "gap_eV": {"r²SCAN+rVV10": 3.3, "HSE06-D3(BJ)": 4.06}, "dipole_e_Å": 1.03}]}, "structures": {"about": "Positions in Å of the reacting groups and the atoms that hold them, with the vacuum along +z. The slab is periodic in its plane, so two bonded atoms may be printed a cell apart. The minima and saddles are r²SCAN+rVV10's.", "the path's start": "Al2 4.65 2.59 13.62; N6 4.66 4.35 13.73; N22 3.11 1.85 12.89; N23 6.20 1.86 12.89; Al26 3.11 4.92 12.95; Al27 6.20 4.92 12.95; C113 4.61 1.83 16.01; C114 5.95 2.22 16.60; H115 6.44 3.02 16.02; H116 5.82 2.61 17.61; H117 6.62 1.36 16.66; C118 3.79 0.87 16.87; H119 2.88 0.55 16.36; H120 4.38 -0.03 17.08; H121 3.53 1.34 17.82; H122 4.01 2.73 15.81; H123 4.78 1.22 15.09", "the saddle": "Al2 4.65 2.50 13.64; N6 4.65 4.35 13.73; N22 3.10 1.85 12.86; N23 6.21 1.85 12.88; Al26 3.10 4.93 12.94; Al27 6.21 4.92 12.95; C113 4.50 2.48 15.78; C114 5.38 3.17 16.83; H115 6.39 3.36 16.44; H116 4.96 4.14 17.10; H117 5.47 2.57 17.74; C118 3.07 2.26 16.28; H119 2.53 1.52 15.67; H120 3.05 1.86 17.30; H121 2.51 3.20 16.28; H122 4.54 3.60 14.94; H123 4.95 1.48 15.60", "the path's end": "Al2 4.63 2.41 13.85; N6 4.66 4.34 13.72; N22 3.11 1.87 12.86; N23 6.19 1.88 12.90; Al26 3.06 4.92 12.90; Al27 6.25 4.92 12.91; C113 4.33 2.01 15.78; C114 4.90 3.04 16.76; H115 5.97 3.22 16.60; H116 4.40 4.01 16.67; H117 4.78 2.74 17.81; C118 2.82 1.84 16.03; H119 2.40 0.99 15.48; H120 2.58 1.66 17.09; H121 2.27 2.78 15.79; H122 4.66 4.63 14.70; H123 4.80 1.04 15.99"}, "run_times": ["relaxations with the learned potential PET-MAD and D3(BJ) (112 atoms): 51 s on 8 vCPUs (AMD EPYC).", "search for the step's paths with the learned potential PET-MAD and D3(BJ) (123 atoms): 4,084 s on 16 vCPUs (AMD EPYC).", "r²SCAN+rVV10 relaxation in our DFT code, with the learned potential PET-MAD choosing the steps, 4 runs (112 to 123 atoms): 81 to 234 s each on 16 vCPUs (AMD EPYC, Intel Xeon).", "r²SCAN+rVV10 single point in our DFT code, with a search for lower electronic states, 7 runs (112 to 123 atoms): 62 to 257 s each on 16 vCPUs (AMD EPYC, AMD EPYC 9755, Intel Xeon).", "r²SCAN+rVV10 relaxation of a molecule in our DFT code, with the learned potential PET-MAD choosing the steps (11 atoms): 15 s on 8 vCPUs (AMD EPYC).", "r²SCAN+rVV10 single point of a molecule in our DFT code, with a search for lower electronic states (11 atoms): 20 s on 8 vCPUs (AMD EPYC).", "r²SCAN+rVV10 search for saddles and their ends in our DFT code, with the learned potential PET-MAD choosing the steps (123 atoms): 690 s on 16 vCPUs (AMD EPYC).", "rev-vdW-DF2 single point of a molecule in our DFT code, with a search for lower electronic states (11 atoms): 13 s on 8 vCPUs (AMD EPYC).", "RPBE single point of a molecule in our DFT code, with a search for lower electronic states (11 atoms): 7 s on 8 vCPUs (AMD EPYC).", "HSE06-D3(BJ) single point of a molecule in our DFT code, with a search for lower electronic states (11 atoms): 15 s on 8 vCPUs (AMD EPYC).", "ωB97M-V single point of a molecule in our DFT code, with a search for lower electronic states (11 atoms): 43 s on 8 vCPUs (AMD EPYC).", "rev-vdW-DF2 single point in our DFT code, with a search for lower electronic states (112 atoms): 79 s on 16 vCPUs (AMD EPYC).", "RPBE single point in our DFT code, with a search for lower electronic states (112 atoms): 56 s on 16 vCPUs (AMD EPYC).", "HSE06-D3(BJ) single point in our DFT code, with a search for lower electronic states (112 atoms): 18 s on one H200.", "ωB97M-V single point in our DFT code, with a search for lower electronic states (112 atoms): 44 s on one H200.", "rev-vdW-DF2 single points on 3 structures in our DFT code, with a search for lower electronic states (123 atoms): 361 s on 16 vCPUs (Intel Xeon).", "RPBE single points on 3 structures in our DFT code, with a search for lower electronic states (123 atoms): 305 s on 16 vCPUs (Intel Xeon).", "HSE06-D3(BJ) single points on 3 structures in our DFT code, with a search for lower electronic states (123 atoms): 49 s on one H100.", "ωB97M-V single points on 3 structures in our DFT code, with a search for lower electronic states (123 atoms): 201 s on one H100.", "r²SCAN+rVV10 force constants by finite differences in our DFT code, 4 runs (112 to 123 atoms): 480 to 3,962 s each on 16 vCPUs (AMD EPYC, Intel Xeon).", "r²SCAN+rVV10 force constants by finite differences in our DFT code (11 atoms): 126 s on 8 vCPUs (AMD EPYC)."]}